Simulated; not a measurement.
{"material": "Y(0001) on Ti-ended TiB₂(0001) (aluminium diboride structure)", "family": "metal films on borides", "design": {"metal": "Y(0001)", "substrate": "TiB2(0001):Ti"}, "interface": "Y(0001) on Ti-ended TiB₂(0001) (aluminium diboride structure)", "metal_structure": "hcp", "model": "A clean film on a clean face, at 0 K. It is strained to a common cell with at least six of its atoms to a layer, and never to a smaller one or a multiple of that, even where the two lattices match, so it usually meets the face at many different sites. The work of adhesion is the work to part them, or twice the metal's surface energy if that is less. The contact angle follows from it by the Young–Dupré equation.", "method": "r²SCAN+rVV10 with PAW at 450 eV, in the DFT code. The learned potential PET-MAD searched for the face's reconstruction and the film's placing, and DFT relaxed the lowest that it found, with the ceramic's lower half held and the film's outer layers rigid. There is no dipole correction. Each material's crystal and surface energy, and an insulator's band edges, were calculated once beforehand, and aren't among this design's timed runs.", "check_against_measurements": {"summary": "The work of adhesion was compared with published wetting, mostly read at second hand (Samsonov 1973, Passerone 2006 and 2007, and others). Nearly all is of liquid drops, whose works were divided by 0.78, the median ratio of the liquids' measured tensions to the calculated surface energies. On 18 pairs, changes were 1.21 J/m² off, against 1.36 for predicting none. All 18 were calculated to wet fully, though 13 were measured at over 90°, perhaps on oxidised faces. Each value is then twice the metal's surface energy, whatever the substrate. With one disputed pair, Cu on TiB₂, the method is no better than predicting no change. The height is unchecked. Those pairs are all on TiB₂, ZrB₂ and HfB₂, so the other borides are unchecked, as are films of Sb, Bi and compounds.", "properties": {"work of adhesion": {"bar": "missed, with an error in a change of 1.21 J/m² where at most 0.45 was allowed, and 55% of signs right where 80% were needed", "least_change_taken_as_resolved": "1.3 J/m²"}}}, "work_of_adhesion_J_per_m2": 2.42, "work_to_part_J_per_m2": 3.25, "work_to_part_before_sides_relax_J_per_m2": 3.27, "work_to_part_by_PET_MAD_J_per_m2": 2.93, "given_back_as_sides_relax_J_per_m2": {"film": 0.01, "ceramic": 0.01}, "contact_angle_degrees": 0, "metal_surface_energy_J_per_m2": 1.21, "ceramic_surface_energy_mean_of_both_faces_J_per_m2": 4.68, "first_layer_above_highest_ceramic_atom_angstrom": 2.79, "first_layer_to_nearest_ceramic_atom": {"Y–Ti": {"least_angstrom": 2.95, "mean_angstrom": 3.06, "film_atoms": 9, "film_atoms_near_the_least": 9, "near_means_within_angstrom": 0.35}, "Y–B": {"least_angstrom": 4.33, "mean_angstrom": 4.44, "film_atoms": 9, "film_atoms_near_the_least": 9, "near_means_within_angstrom": 0.35}}, "in_the_top_angstrom_of_a_cell_of_the_bare_face": "1 Ti", "area_angstrom2": 102.9, "film_principal_strains": [-0.0092, -0.0092], "angle_as_laid_between_film_shortest_in_plane_bond_and_face_shortest_repeat_degrees": 13.9, "k_mesh": [3, 3, 1], "structure_relaxed_by_PET_MAD": {"cell_angstrom": [[-10.579, 2.618, 0.0], [-7.556, -7.853, 0.0], [0.0, 0.0, 30.449]], "elements": ["Ti", "Ti", "Ti", "Ti", "Ti", "Ti", "Ti", "Ti", "Ti", "Ti", "Ti", "Ti", "Ti", "B", "B", "B", "B", "B", "B", "B", "B", "B", "B", "B", "B", "B", "B", "B", "B", "B", "B", "B", "B", "B", "B", "B", "B", "B", "B", "Ti", "Ti", "Ti", "Ti", "Ti", "Ti", "Ti", "Ti", "Ti", "Ti", "Ti", "Ti", "Ti", "B", "B", "B", "B", "B", "B", "B", "B", "B", "B", "B", "B", "B", "B", "B", "B", "B", "B", "B", "B", "B", "B", "B", "B", "B", "B", "Ti", "Ti", "Ti", "Ti", "Ti", "Ti", "Ti", "Ti", "Ti", "Ti", "Ti", "Ti", "Ti", "B", "B", "B", "B", "B", "B", "B", "B", "B", "B", "B", "B", "B", "B", "B", "B", "B", "B", "B", "B", "B", "B", "B", "B", "B", "B", "Y", "Y", "Y", "Y", "Y", "Y", "Y", "Y", "Y", "Y", "Y", "Y", "Y", "Y", "Y", "Y", "Y", "Y", "Y", "Y", "Y", "Y", "Y", "Y", "Y", "Y", "Y", "Y", "Y", "Y", "Y", "Y", "Y", "Y", "Y", "Y"], "positions_angstrom": [[-15.149, -5.275, 13.431], [-13.608, -2.606, 13.476], [-12.076, -0.007, 13.462], [-12.142, -5.227, 13.445], [-10.547, -2.632, 13.455], [-9.053, -0.061, 13.403], [-9.046, -5.22, 13.492], [-7.486, -2.61, 13.411], [-6.074, 0.02, 13.38], [-6.009, -5.226, 13.468], [-4.509, -2.56, 13.425], [-3.059, 0.047, 13.456], [-10.588, 2.584, 13.487], [-7.567, 0.873, 11.84], [-13.61, -4.354, 11.873], [-12.089, -1.747, 11.88], [-4.536, 0.886, 11.856], [-10.577, -4.362, 11.886], [-9.062, -1.758, 11.855], [-9.066, -6.974, 11.891], [-7.546, -4.368, 11.878], [-6.034, -1.741, 11.841], [-16.631, -4.364, 11.881], [-4.525, -4.358, 11.877], [-3.015, -1.733, 11.874], [-10.584, 0.868, 11.873], [-13.61, -6.098, 11.85], [-12.092, -3.486, 11.881], [-10.581, -0.882, 11.867], [-10.578, -6.096, 11.883], [-9.058, -3.497, 11.876], [-7.554, -0.878, 11.835], [-7.554, -6.11, 11.892], [-6.029, -3.491, 11.864], [-4.529, -0.859, 11.852], [-15.114, -3.489, 11.881], [-13.595, -0.868, 11.878], [-1.513, -0.867, 11.886], [-9.08, 1.739, 11.866], [-15.119, -5.23, 10.268], [-13.601, -2.615, 10.271], [-12.09, 0.002, 10.271], [-12.09, -5.228, 10.27], [-10.579, -2.621, 10.27], [-9.073, -0.002, 10.264], [-9.065, -5.235, 10.275], [-7.553, -2.624, 10.266], [-6.043, 0.005, 10.259], [-6.043, -5.236, 10.272], [-4.526, -2.616, 10.267], [-3.018, 0.008, 10.271], [-0.004, 0.002, 10.273], [-7.556, 0.872, 8.652], [-13.601, -4.363, 8.652], [-12.09, -1.745, 8.652], [-4.534, 0.872, 8.652], [-10.579, -4.363, 8.652], [-9.068, -1.745, 8.652], [-9.068, -6.98, 8.652], [-7.556, -4.363, 8.652], [-6.045, -1.745, 8.652], [-16.624, -4.363, 8.652], [-4.534, -4.363, 8.652], [-3.022, -1.745, 8.652], [-10.579, 0.872, 8.652], [-13.601, -6.108, 8.652], [-12.09, -3.49, 8.652], [-10.579, -0.872, 8.652], [-10.579, -6.108, 8.652], [-9.068, -3.49, 8.652], [-7.556, -0.872, 8.652], [-7.556, -6.108, 8.652], [-6.045, -3.49, 8.652], [-4.534, -0.872, 8.652], [-15.113, -3.49, 8.652], [-13.601, -0.872, 8.652], [-1.511, -0.872, 8.652], [-9.068, 1.745, 8.652], [-15.113, -5.235, 6.996], [-13.601, -2.618, 6.996], [-12.09, 0.0, 6.996], [-12.09, -5.235, 6.996], [-10.579, -2.618, 6.996], [-9.068, -0.0, 6.996], [-9.068, -5.235, 6.996], [-7.556, -2.618, 6.996], [-6.045, 0.0, 6.996], [-6.045, -5.235, 6.996], [-4.534, -2.618, 6.996], [-3.022, 0.0, 6.996], [0.0, 0.0, 6.996], [-7.556, 0.872, 5.5], [-13.601, -4.363, 5.5], [-12.09, -1.745, 5.5], [-4.534, 0.872, 5.5], [-10.579, -4.363, 5.5], [-9.068, -1.745, 5.5], [-9.068, -6.98, 5.5], [-7.556, -4.363, 5.5], [-6.045, -1.745, 5.5], [-16.624, -4.363, 5.5], [-4.534, -4.363, 5.5], [-3.022, -1.745, 5.5], [-10.579, 0.872, 5.5], [-13.601, -6.108, 5.5], [-12.09, -3.49, 5.5], [-10.579, -0.873, 5.5], [-10.579, -6.108, 5.5], [-9.068, -3.49, 5.5], [-7.556, -0.873, 5.5], [-7.556, -6.108, 5.5], [-6.045, -3.49, 5.5], [-4.534, -0.873, 5.5], [-15.113, -3.49, 5.5], [-13.601, -0.873, 5.5], [-1.511, -0.873, 5.5], [-9.068, 1.745, 5.5], [-22.948, -8.872, 16.288], [-20.329, -6.247, 16.279], [-25.443, -11.424, 16.269], [-19.4, -9.688, 16.268], [-16.845, -7.009, 16.288], [-21.859, -12.281, 16.282], [-26.532, -7.962, 16.296], [-23.882, -5.384, 16.331], [-28.961, -10.64, 16.283], [-23.406, -10.868, 19.213], [-20.902, -8.25, 19.216], [-18.363, -5.625, 19.207], [-19.874, -11.737, 19.217], [-17.369, -9.105, 19.196], [-14.834, -6.499, 19.189], [-26.948, -9.987, 19.205], [-24.427, -7.375, 19.186], [-21.897, -4.772, 19.201], [-22.906, -8.825, 22.106], [-20.388, -6.208, 22.106], [-25.425, -11.443, 22.106], [-19.38, -9.698, 22.106], [-16.861, -7.08, 22.106], [-21.899, -12.316, 22.106], [-26.432, -7.953, 22.106], [-23.914, -5.335, 22.106], [-28.951, -10.57, 22.106], [-23.41, -10.861, 24.949], [-20.891, -8.244, 24.949], [-18.372, -5.626, 24.949], [-19.884, -11.734, 24.949], [-17.365, -9.116, 24.949], [-14.846, -6.499, 24.949], [-26.936, -9.989, 24.949], [-24.418, -7.371, 24.949], [-21.899, -4.754, 24.949]]}, "structure_relaxed_by_DFT": {"cell_angstrom": [[-10.579, 2.618, 0.0], [-7.556, -7.853, 0.0], [0.0, 0.0, 30.449]], "elements": ["Ti", "Ti", "Ti", "Ti", "Ti", "Ti", "Ti", "Ti", "Ti", "Ti", "Ti", "Ti", "Ti", "B", "B", "B", "B", "B", "B", "B", "B", "B", "B", "B", "B", "B", "B", "B", "B", "B", "B", "B", "B", "B", "B", "B", "B", "B", "B", "Ti", "Ti", "Ti", "Ti", "Ti", "Ti", "Ti", "Ti", "Ti", "Ti", "Ti", "Ti", "Ti", "B", "B", "B", "B", "B", "B", "B", "B", "B", "B", "B", "B", "B", "B", "B", "B", "B", "B", "B", "B", "B", "B", "B", "B", "B", "B", "Ti", "Ti", "Ti", "Ti", "Ti", "Ti", "Ti", "Ti", "Ti", "Ti", "Ti", "Ti", "Ti", "B", "B", "B", "B", "B", "B", "B", "B", "B", "B", "B", "B", "B", "B", "B", "B", "B", "B", "B", "B", "B", "B", "B", "B", "B", "B", "Y", "Y", "Y", "Y", "Y", "Y", "Y", "Y", "Y", "Y", "Y", "Y", "Y", "Y", "Y", "Y", "Y", "Y", "Y", "Y", "Y", "Y", "Y", "Y", "Y", "Y", "Y", "Y", "Y", "Y", "Y", "Y", "Y", "Y", "Y", "Y"], "positions_angstrom": [[-15.137, -5.258, 13.413], [-13.605, -2.617, 13.454], [-12.092, -0.002, 13.435], [-12.118, -5.223, 13.421], [-10.563, -2.634, 13.431], [-9.066, -0.043, 13.405], [-9.064, -5.232, 13.451], [-7.518, -2.62, 13.399], [-6.058, 0.006, 13.385], [-6.028, -5.23, 13.439], [-4.517, -2.583, 13.41], [-3.04, 0.028, 13.431], [-10.587, 2.601, 13.461], [-7.562, 0.87, 11.874], [-13.605, -4.362, 11.888], [-12.091, -1.747, 11.891], [-4.534, 0.877, 11.88], [-10.578, -4.364, 11.893], [-9.066, -1.752, 11.879], [-9.066, -6.979, 11.899], [-7.552, -4.368, 11.892], [-6.042, -1.746, 11.87], [-16.629, -4.365, 11.897], [-4.531, -4.364, 11.892], [-3.019, -1.741, 11.887], [-10.581, 0.87, 11.894], [-13.606, -6.105, 11.877], [-12.092, -3.489, 11.892], [-10.581, -0.878, 11.888], [-10.579, -6.104, 11.892], [-9.064, -3.495, 11.889], [-7.557, -0.877, 11.869], [-7.556, -6.11, 11.9], [-6.038, -3.493, 11.883], [-4.531, -0.868, 11.876], [-15.114, -3.491, 11.894], [-13.599, -0.873, 11.891], [-1.511, -0.871, 11.896], [-9.073, 1.741, 11.889], [-15.116, -5.234, 10.271], [-13.602, -2.618, 10.274], [-12.09, 0.0, 10.273], [-12.091, -5.233, 10.271], [-10.579, -2.62, 10.272], [-9.07, -0.001, 10.268], [-9.066, -5.236, 10.276], [-7.555, -2.621, 10.268], [-6.044, 0.0, 10.265], [-6.044, -5.238, 10.274], [-4.531, -2.618, 10.27], [-3.02, 0.003, 10.272], [-0.002, -0.001, 10.276], [-7.556, 0.872, 8.652], [-13.601, -4.363, 8.652], [-12.09, -1.745, 8.652], [-4.534, 0.872, 8.652], [-10.579, -4.363, 8.652], [-9.068, -1.745, 8.652], [-9.068, -6.98, 8.652], [-7.556, -4.363, 8.652], [-6.045, -1.745, 8.652], [-16.624, -4.363, 8.652], [-4.534, -4.363, 8.652], [-3.022, -1.745, 8.652], [-10.579, 0.872, 8.652], [-13.601, -6.108, 8.652], [-12.09, -3.49, 8.652], [-10.579, -0.872, 8.652], [-10.579, -6.108, 8.652], [-9.068, -3.49, 8.652], [-7.556, -0.872, 8.652], [-7.556, -6.108, 8.652], [-6.045, -3.49, 8.652], [-4.534, -0.872, 8.652], [-15.113, -3.49, 8.652], [-13.601, -0.872, 8.652], [-1.511, -0.872, 8.652], [-9.068, 1.745, 8.652], [-15.113, -5.235, 6.996], [-13.601, -2.618, 6.996], [-12.09, 0.0, 6.996], [-12.09, -5.235, 6.996], [-10.579, -2.618, 6.996], [-9.068, 0.0, 6.996], [-9.068, -5.235, 6.996], [-7.556, -2.618, 6.996], [-6.045, 0.0, 6.996], [-6.045, -5.235, 6.996], [-4.534, -2.618, 6.996], [-3.022, 0.0, 6.996], [0.0, 0.0, 6.996], [-7.556, 0.872, 5.5], [-13.601, -4.363, 5.5], [-12.09, -1.745, 5.5], [-4.534, 0.872, 5.5], [-10.579, -4.363, 5.5], [-9.068, -1.745, 5.5], [-9.068, -6.98, 5.5], [-7.556, -4.363, 5.5], [-6.045, -1.745, 5.5], [-16.624, -4.363, 5.5], [-4.534, -4.363, 5.5], [-3.022, -1.745, 5.5], [-10.579, 0.872, 5.5], [-13.601, -6.108, 5.5], [-12.09, -3.49, 5.5], [-10.579, -0.873, 5.5], [-10.579, -6.108, 5.5], [-9.068, -3.49, 5.5], [-7.556, -0.873, 5.5], [-7.556, -6.108, 5.5], [-6.045, -3.49, 5.5], [-4.534, -0.873, 5.5], [-15.113, -3.49, 5.5], [-13.601, -0.873, 5.5], [-1.511, -0.873, 5.5], [-9.068, 1.745, 5.5], [-22.924, -8.814, 16.247], [-20.345, -6.224, 16.232], [-25.45, -11.416, 16.236], [-19.382, -9.711, 16.214], [-16.85, -7.042, 16.273], [-21.924, -12.271, 16.24], [-26.482, -7.956, 16.278], [-23.898, -5.351, 16.32], [-28.971, -10.61, 16.233], [-23.417, -10.846, 19.138], [-20.892, -8.245, 19.142], [-18.361, -5.622, 19.133], [-19.891, -11.737, 19.142], [-17.372, -9.108, 19.152], [-14.837, -6.49, 19.154], [-26.961, -9.989, 19.135], [-24.433, -7.375, 19.156], [-21.895, -4.77, 19.144], [-22.908, -8.827, 22.005], [-20.389, -6.209, 22.005], [-25.427, -11.444, 22.005], [-19.382, -9.699, 22.005], [-16.863, -7.082, 22.005], [-21.9, -12.317, 22.005], [-26.434, -7.954, 22.005], [-23.916, -5.337, 22.005], [-28.953, -10.572, 22.005], [-23.412, -10.863, 24.847], [-20.893, -8.245, 24.847], [-18.374, -5.628, 24.847], [-19.885, -11.735, 24.847], [-17.367, -9.118, 24.847], [-14.848, -6.5, 24.847], [-26.938, -9.99, 24.847], [-24.419, -7.373, 24.847], [-21.9, -4.755, 24.847]]}, "work_of_adhesion_is_capped": "The calculated work to part is larger than the metal's own work of cohesion, so the work of adhesion is the latter. The work to part is the interface's, and a margin of under about 0.1 J/m² doesn't settle which would break first.", "run_times": ["search of a film's placings with PET-MAD (153 atoms): 48 s on 16 vCPUs (AMD EPYC).", "r²SCAN+rVV10 relaxation of a slab, 5 runs (36 to 153 atoms): 48 to 289 s each on 16 vCPUs (AMD EPYC, Intel Xeon)."]}